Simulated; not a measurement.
{"formula": "Ba3Al2Bi4", "space_group": "C2/c", "property": "effective masses", "method": {"name": "r²SCAN+rVV10 without spin–orbit coupling or phonons, as the bare bands' conductivity masses, averaged over each edge's carriers at 300 K", "program": "The DFT code and BoltzTraP2 26.3.1", "known_error": "In our tests on two lead chalcogenides, of whose gaps spin–orbit coupling takes much, masses without it were about four times the measured ones or more."}, "notes": ["A carrier's mass is the harmonic mean over directions.", "The distance to the next band is the least at one k-point, among the states within 0.1 eV of the edge.", "Coordinates of k are in the reciprocal axes of the conventional cell.", "The remaining notes are on the crystal's structure and ground state.", "The ground state's two gaps alone don't show whether spin–orbit coupling has inverted the bands.", "Without spin–orbit coupling, the gap in r²SCAN+rVV10 of a compound of Pb, Bi or Po can be far wider than the real one, as it is in PbTe and Bi₂Te₃.", "With spin–orbit coupling a gap in r²SCAN+rVV10 is usually too narrow, unless the bands are inverted, so it needn't be nearer the real one than the gap without."], "caution": "Some of these results are doubtful; see the notes after them.", "structure": {"cell": {"a": 15.232, "b": 11.763, "c": 7.589, "beta": 90.78}, "sites": [["Ba", "4e", 0, 0.0995, 0.25], ["Ba", "8f", 0.125, 0.3744, 0.5438], ["Al", "8f", 0.2057, 0.1227, 0.9296], ["Bi", "8f", 0.1155, 0.3228, 0.029], ["Bi", "8f", 0.1589, 0.0838, 0.5816]], "relaxed_in": "r²SCAN+rVV10", "starting_structure": "a guess, made by putting other elements into a known structure and scaling its cell"}, "values": {"electron_mass_mₑ": 0.33, "electron_masses_by_direction_mₑ": {"along b": 0.19, "at 16° from c": 0.34, "at 16° from the normal to the bc plane": 1.4}, "electron_density_of_states_mass_mₑ": 0.55, "effective_density_of_conduction_states_at_300_K_per_cm3": 1e+19, "conduction_bottom_at": "Γ", "distance_to_the_next_conduction_band_eV": 0.08, "hole_mass_mₑ": 0.27, "hole_masses_by_direction_mₑ": {"along c": 0.12, "along a": 0.71, "along b": 0.82}, "hole_density_of_states_mass_mₑ": 0.37, "effective_density_of_valence_states_at_300_K_per_cm3": 5.7e+18, "valence_top_at": "Γ", "distance_to_the_next_valence_band_eV": 0.37}, "ground_state": {"method": "r²SCAN+rVV10", "program": "dft", "energy_above_hull_meV_per_atom": 30, "magnetic_order": "none"}, "notes_on_the_results": {"notes": ["Spin–orbit coupling, which is left out, takes much of HSE06's gap, so the real masses may be far from these, and even several times lighter.", "Spin–orbit coupling may invert these bands, which would make these masses false.", "With spin–orbit coupling the conduction bottom is at a point near k = (0.33, 0, 0.04), so the electrons' masses may differ from these."]}, "run_times": {"this_property": ["r²SCAN+rVV10 single point with band energies, 6 runs (18 atoms, 32 k-points): from 16 s (bands at 30 k-points) to 64 s (bands at 320 k-points) on 16 vCPUs (AMD EPYC), summing to 4.2 min.", "BoltzTraP2, band interpolation and Boltzmann transport (18 atoms, 8 bands, 724 irreducible k-points): 16 s on 4 vCPUs (AMD EPYC).", "Together these used 69 vCPU-minutes."]}}